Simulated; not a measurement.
{"formula": "C7H8ClN3O4", "space_group": "Cc", "property": "spin–orbit splittings at the band edges", "method": {"name": "r²SCAN with spin–orbit coupling", "program": "dft", "known_error": "In our tests on 11 semiconductors with no atom heavier than tellurium, r²SCAN's split-off energies were typically 5% under the measured ones (in Carrier and Wei, arXiv:cond-mat/0403409), while its gaps are usually too narrow, and its spin splittings have had only one test against measurement (Sakano et al., arXiv:1205.3005)."}, "notes": ["The bands, and so the gap, were made self-consistent with spin–orbit coupling, with no atom moved.", "Coordinates of k are in the reciprocal axes of the conventional cell.", "The remaining notes are on the crystal's structure and ground state.", "In a crystal of molecules, the gap in r²SCAN+rVV10 was typically 35 to 45% narrower than by G₀W₀ in our tests."], "values": {"r²SCAN_gap_without_the_coupling_eV": 2.36, "r²SCAN_gap_with_the_coupling_eV": 2.36, "valence_top_at": "zone-boundary point k = (0.5, 0.5, 0)", "conduction_bottom_at": "zone-boundary point k = (0.5, 0.5, 0)", "valence_spin_splitting_meV": 0, "valence_spin_splitting_coefficient_α_eV_Å": "under 0.05", "conduction_spin_splitting_meV": 0, "conduction_spin_splitting_coefficient_α_eV_Å": "under 0.05"}, "structure": {"cell": {"a": 4.767, "b": 21.491, "c": 9.138, "beta": 102.88}, "sites": [["C", "4a", 0, 0.0632, 0], ["C", "4a", 0.0443, 0.1087, 0.1125], ["C", "4a", 0.1152, 0.3414, 0.4755], ["C", "4a", 0.2043, 0.376, 0.9916], ["C", "4a", 0.2582, 0.4341, 0.3834], ["C", "4a", 0.351, 0.3436, 0.6012], ["C", "4a", 0.4475, 0.3573, 0.1205], ["H", "4a", 0.0891, 0.4158, 0.0237], ["H", "4a", 0.2298, 0.1058, 0.205], ["H", "4a", 0.2146, 0.4698, 0.2979], ["H", "4a", 0.2604, 0.205, 0.8627], ["H", "4a", 0.2989, 0.1066, 0.7494], ["H", "4a", 0.2935, 0.3899, 0.8964], ["H", "4a", 0.3791, 0.3064, 0.6834], ["H", "4a", 0.4353, 0.2386, 0.0339], ["O", "4a", 0.1155, 0.0953, 0.6637], ["O", "4a", 0.1628, 0.0232, 0.3977], ["O", "4a", 0.4265, 0.0153, 0.1023], ["O", "4a", 0.4799, 0.3052, 0.1763], ["N", "4a", 0.0712, 0.3876, 0.3711], ["N", "4a", 0.207, 0.0152, 0.0006], ["N", "4a", 0.4283, 0.2054, 0.9538], ["Cl", "4a", 0.4512, 0.185, 0.433]], "relaxed_in": "r²SCAN+rVV10", "starting_structure": "a measured one from the Crystallography Open Database"}, "ground_state": {"method": "r²SCAN+rVV10", "program": "dft", "energy_above_hull_meV_per_atom": 340, "magnetic_order": "none"}, "notes_on_the_results": {"notes": ["Without the coupling, neither edge is a threefold level that lies clear of the other bands, so no split-off energy is given.", "Spins at the valence edge: the band's two branches lie within 1 meV of each other. Near the zone-boundary point k = (0.5, 0.5, 0) they have no splitting that is linear in k, or one with a coefficient under 0.05 eV Å.", "Spins at the conduction edge: the band's two branches lie within 1 meV of each other. Near the zone-boundary point k = (0.5, 0.5, 0) they have no splitting that is linear in k, or one with a coefficient under 0.05 eV Å."]}, "run_times": {"this_property": ["r²SCAN single point, 2 runs (46 atoms): 8 s (24 k-points) and 17 s (108 k-points) on 16 vCPUs.", "r²SCAN single point with band energies, 3 runs (46 atoms, 24 k-points): from 8 s (bands at 15 k-points) to 19 s (bands at 82 k-points) on 16 vCPUs (AMD EPYC), summing to 39 s.", "r²SCAN+SOC single point with band energies (46 atoms, 24 k-points, with a search for the band edges over many further k-points): 78 s on 16 vCPUs (AMD EPYC).", "Together these used 38 vCPU-minutes."]}}